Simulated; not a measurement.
{"formula": "BaMg(CO3)2", "space_group": "R-3c", "property": "point defect", "of": {"defect": "Ba vacancy"}, "method": {"name": "r²SCAN supercell at one k-point, searched from several starting structures in PBEsol, corrected for its size, and set against HSE06's band edges", "program": "VASP 6.6.1, with our DFT code for the band edges and the permittivity, and pydefect 0.10.1 for the correction"}, "notes": ["Charges from +2 to −2 were calculated, in a supercell of 80 atoms whose images lie 10.0 Å apart. There, at one mean-value k-point, away from Γ, VASP relaxed 43 defect structures with PBEsol, and then, with r²SCAN, the best at each charge that the defect held. A relaxation stops, often at its first step in the second functional, once it is predicted to gain under 4 meV more in the first or 8 meV in the second, and that gain is counted. One that runs out of steps may have up to 50 meV left. The size correction (after Kumagai and Oba) uses a static permittivity of 8.6 to 13.8 by axis.", "The remaining notes are on the crystal's structure and ground state.", "The gap in r²SCAN is typically 20 to 30% too narrow, by our tests."], "caution": "Some of these results are doubtful; see the notes after them.", "structure": {"cell": {"a": 5.025, "c": 33.489}, "sites": [["Ba", "6a", 0, 0, 0.25], ["Mg", "6b", 0, 0, 0], ["C", "12c", 0, 0, 0.1306], ["O", "36f", 0.0418, 0.4821, 0.2962]], "relaxed_in": "r²SCAN", "starting_structure": "a calculated one from the Materials Project"}, "values": {"stable_charges": null, "transition_levels": null, "formation_energy_with_fermi_level_at_valence_band_top_eV": null, "formation_energy_with_fermi_level_in_mid_gap_eV": null}, "ground_state": {"method": "r²SCAN", "program": "our DFT code", "energy_above_hull_meV_per_atom": 1, "magnetic_order": "none"}, "notes_on_the_results": {"notes": ["The band edges are HSE06's, by our DFT code, 6.3 eV apart. Aligned by the mean electrostatic potential, HSE06's valence-band top lies 0.90 eV below r²SCAN's, and its conduction-band bottom 0.44 eV above r²SCAN's, whose gap is 4.94 eV with the supercell's settings. Unless it is said below, a deep level stays put while those edges move, so its depth changes by that edge's shift.", "The defect's levels aren't settled, since at a charge of +2 the whole cell rearranged.", "The study goes on without counting those runs of the defect, so none of the numbers below is settled. As the Fermi level rises through the gap, the defect's charge goes from 0 to −1, then −2. (0/−1) isn't settled: at a charge of 0, a further hole may well be held like the one before it, but this method can't show by how much. (−1/−2) lies 2.18 eV above the valence-band top and 4.09 eV below the conduction-band bottom: its hole traps itself on and around one O (one with 1 Ba, 1 C and 1 Mg neighbours). That comes from the closed shell's own orbital, counted from the band edge, which avoids the self-interaction that spreads such a carrier. This level moves with that edge, so HSE06's shift is no part of its depth. It isn't known whether the defect can turn positive.", "At a charge of −2, its 12 nearest O (at first 2.79 to 3.12 Å away) move about 0.15 Å outwards, and its 6 nearest C (at first 3.30 Å away) move about 0.05 Å outwards. At a charge of −1 the defect has the trapped hole. 56% of its orbital is on one O, with 40% in all on two more O nearby. The first O's bond to C, of 1.27 Å, lengthens by 0.02 Å, its bond to Mg, of 2.00 Å, lengthens by 0.20 Å, and its bond to Ba, of 3.14 Å, lengthens by 0.30 Å. The O moves 0.24 Å relative to those neighbours.", "Formation energy, not settled: −0.16 eV with the Fermi level in mid-gap (3.70 eV or less at the valence-band top and −6.43 eV at the conduction-band bottom), under the conditions of growth that favour the defect most, with a chemical potential, counted from the element at 0 K, of −7.06 eV for Ba, in equilibrium with O₂ gas at 1000 K and 1 bar, solid BaCO₃ from the Materials Project and solid CO₂ from the Materials Project. Under the conditions that favour it least, it costs 2.47 eV more. Where the energy is below zero, the defect would form until it had moved the Fermi level.", "At a charge of −1 the defect can capture an electron from the conduction-band bottom, which frees 4.09 eV. Its luminescence isn't settled, since its levels aren't, so these numbers are only for information. The atoms then move, by 5.0 amu^½ Å in mass-weighted distance, and give 1.42 eV to phonons, so the emission peaks at 2.67 eV. Of that relaxation, 0.49 eV is the correction for the cell's size, mostly for the ions' polarisation beyond it. The motion and its forces are only those within the cell. By the forces that set off that motion, the phonons' mean energy is 87 meV, and so the Huang–Rhys factor is 16. That makes the band 0.83 eV wide at half its height in the cold, and 0.86 eV at 300 K. The two states' parabolas cross 1.3 eV up, which is the classical barrier to capture without light. Any error in HSE06's gap passes into these energies.", "At a charge of +2 at least one starting structure didn't settle, or rearranged the whole cell, and is left out. At a charge of 0 or above, the vacancy's holes can bond the anions around it in many ways. So further starting structures brought those anions together, or moved one towards the empty site. The most promising new structures, if any, were also relaxed in r²SCAN, and count where it finds them clearly lower. A still lower one isn't ruled out.", "These further numbers aren't settled. A state at a charge of +2 isn't counted, since the whole cell rearranged. If it is counted, then by r²SCAN's own states, at +2, +1, 0, −1 and −2, without the trapped one, (+2/0) lies 0.53 eV above the valence-band top, (0/−2) lies 0.80 eV above the valence-band top and the metastable (0/−1) lies 0.91 eV above the valence-band top. A carrier in a wide orbital is counted from its band edge there, and moves with it from r²SCAN to HSE06. The energy of so spread a hole depends on the cell. At its one k-point, the perfect crystal's highest filled level lies 0.11 eV below the valence-band top.", "The remaining notes are on the crystal's structure and ground state.", "The crystal's relaxation began in space group C2/c with 20 atoms in the primitive cell, and ended within 0.03 Å of the higher symmetry of space group R-3c."], "on_the_method": {"known_error": "This sort of defect wasn't checked systematically, but donors' levels deeper than 0.1 eV were 0.4 eV from measured ones on average, and anion vacancies' 0.6 eV; formation energies were 0.5 eV off for Schottky and Frenkel pairs, nearly all in halides, and a like calculation of neutral oxygen vacancies was 0.8 eV off."}}, "run_times": {"this_property": ["Our DFT code, r²SCAN single point (20 atoms, 36 k-points): 6 s on 4 vCPUs (AMD EPYC).", "Our DFT code, r²SCAN single point (20 atoms, 180 k-points): 9 s on 16 vCPUs (Intel Xeon).", "Our DFT code, HSE06 single point (20 atoms, 30 k-points): 54 s on 16 vCPUs (Intel Xeon).", "Our DFT code, r²SCAN single point with band energies (20 atoms, 100 k-points, bands at 4 k-points): 10 s on 4 vCPUs (AMD EPYC).", "Our DFT code, r²SCAN DFPT Γ-point phonons, permittivity and Born charges with their ground state (20 atoms, 36 k-points, further k-points of its own for the field's response): 33 s on 16 vCPUs (AMD EPYC).", "pydefect, finite-size charge corrections, 38 runs: 2 to 5 s each on 4 vCPUs, summing to 1.7 min.", "Its runs, timed or not, include those on the perfect crystal, and any on an element, but not those behind its hull of competing phases."]}}